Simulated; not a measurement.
{"property": "formation energy and charge levels of a defect in a 2D semiconductor or insulator", "host": "monolayer h-BN (honeycomb)", "formula": "BN", "defect": "Sb on a site of B beside a vacancy on a site of N", "symbol": "Sb_B–v_N", "series": ["Atoms on a site of B, beside a vacancy on a site of N, in monolayer h-BN, with what is put in changing", "Monolayers with Sb on the site of a cation beside a vacancy on the site of an anion, with the host changing"], "method": "Plane-wave PAW DFT in our DFT code, on a free-standing monolayer that repeats only in its plane, with no symmetry and no vibrations. r²SCAN+rVV10 made 65 rough relaxations in a cell of 50 sites at one k-point, from different sites, remade bonds, random moves and net spins, and from the lowest neutral shapes among 120 relaxations in the learned potential PET-MAD and in another. r²SCAN+rVV10 relaxed the lowest few at each charge in the main cell of 162 sites at Γ, and HSE06, which has no dispersion here, relaxed the lowest few of those, and each charge's shape at the next. r²SCAN+rVV10 also tried HSE06's lowest. rev-vdW-DF2 relaxed only r²SCAN+rVV10's lowest, or failing that HSE06's. Each of these three functionals has its own lattice, which is held. Forces were brought under 0.025 eV/Å. The charges from −2 to +2 were tried. The screened hybrid is a single point on HSE06's structure. It is r²SCAN with a share of exact exchange that follows the sheet's calculated screening, from 18% at short range to 100% at long range. Spin–orbit coupling is only in the values that name it, which are single points with any moment along the normal. Each listed charge's lowest state in the main cell was tested by our DFT code's search for lower electronic states. A charged cell is corrected to a lone defect by our own form of the dielectric-slab correction (after Komsa and others, Phys. Rev. X 4, 031044), with r²SCAN+rVV10's static polarisabilities and the far atoms' potentials.", "lab_check_and_known_error": "This kind missed its lab check for levels, sites and ionisation energies, and passed it for the type of doping. The levels were measured by tunnelling in Mo and W dichalcogenides on substrates, while these sheets are free, and are themselves uncertain by 0.1 to 0.35 eV. With spin–orbit shifts added, HSE06's one-electron levels missed 21 measured depths by 0.30 eV on average (14% of the gap, against a mark of 10%), mostly by being shallower, and ordered 87% of clearly different pairs rightly. Its charge transition levels missed 12 by 0.29 eV (15%), the screened hybrid's by 0.27 (14%), and both ordered only 55% rightly. HSE06 had the measured type of doping in 24 of 26 cases, and the site, shape or spin in 10 of 14, some of them measured on thicker crystals, and two hosts' ionisation energies missed by 3% on average. Before doubtful measurements were set aside those were 25 of 29, 10 of 15 and, for three hosts, 6%. No formation energy was checked against a measurement. In r²SCAN+rVV10, and mostly in Mo and W dichalcogenides, a cell about twice as large moved formation energies and levels by 0.02 eV on average (under 1% of the mean energy or gap), though a shallow carrier's can move by 0.2. In that functional VASP repeated 49 formation energies to 0.02 eV on average (0.7% of their mean size), and 99 levels to under 0.01 eV (0.3% of the gap). In 59 cases from across this kind, a search with three times the starts found an HSE06 state that was over 0.1 eV lower (4% of a typical gap) at 10 of 195 charges, by up to 0.85 eV, though at none in a Mo or W dichalcogenide.", "definitions": "A defect counts as named while its guests stay near their sites and no other atom leaves its own by most of a bond. Other defects of the same atoms, such as swaps, weren't searched in full. Charge transition levels are thermodynamic, between the lowest shapes and spins found at each charge, and include the weakly screened energy of charging a sheet in vacuum. Of the band gaps, only the screened hybrid's and G₀W₀'s have that energy too, so a level just beyond another method's edge (a negative depth) can be inside a free sheet's gap. The screened hybrid's depths can be a few tenths of an eV too large, as its gap is mostly wider than G₀W₀'s and lacks spin–orbit coupling. A substrate or a dielectric would narrow the gap, and make donors and acceptors shallower. A carrier spreads over the cell if its mean weight on the outer half of the atoms is over 60% of that on all. A charge that is only such a carrier isn't counted, and a method that doesn't hold a charge has no value for its levels. A defect that is positive at mid-gap acts as a donor, and one that is negative as an acceptor, while a neutral one may still be a deep trap. There two charges are given where a level lies within 0.1 eV, and a neutral defect's spread carrier counts as given up. The screening length is 2π times the in-plane polarisability. One-electron levels are Kohn–Sham eigenvalues above that method's valence band, aligned by the far atoms with no charge correction. They're among the ten bands on either side of the last filled one, less those that spread over the cell. Without spin or spin–orbit coupling each holds two electrons. HSE06's solid reservoirs have r²SCAN+rVV10's cells, which are scaled to its own minimum unless they hold layers, chains or molecules. In a limit that is rich in one of the host's elements, the monolayer sets the other's, and no further compound is considered. A method in which the monolayer is unstable against its elements has no such limits. Heights count from the bent sheet, and nearest atoms are in Å from the defect's middle, with z along the normal. Moments are Hirshfeld's. A small v is a vacancy.", "notes": ["The bottom of this sheet's conduction band is a weakly bound state near the vacuum level, so depths from it are less sure.", "Sb_B–v_N(+1) bends or strains the whole cell, so its energy depends on the cell's size.", "Sb_B–v_N(-1) bends or strains the whole cell, so its energy depends on the cell's size.", "At the charge +2, r²SCAN+rVV10 didn't hold a further hole at the defect.", "At the charge -2, r²SCAN+rVV10 didn't hold a further electron at the defect."], "host_values": {"lattice_constants_Å": {"HSE06": [2.495], "r²SCAN+rVV10": [2.499], "rev-vdW-DF2": [2.509]}, "bonds_in_HSE06_Å": {"B–N": [1.44]}, "band_gap_eV": {"HSE06": 5.67, "screened hybrid": 7.72, "r²SCAN+rVV10": 5.21, "rev-vdW-DF2": 4.36, "r²SCAN+rVV10 with spin–orbit coupling": 5.21, "G₀W₀ from r²SCAN, on HSE06's structure": 7.34}, "valence_band_from_the_vacuum_eV": {"HSE06": -6.57, "screened hybrid": -7.85, "r²SCAN+rVV10": -6.04, "rev-vdW-DF2": -5.97, "r²SCAN+rVV10 with spin–orbit coupling": -6.04}, "static_screening_length_in_r²SCAN+rVV10_Å": 8.6, "formation_energy_eV_per_formula_unit": {"HSE06": -2.67, "r²SCAN+rVV10": -2.69, "rev-vdW-DF2": -2.55}}, "formation_energy_when_neutral_eV": {"caution": "Some of these results are doubtful; see the notes after them.", "from solid Sb (R-3m), α-B and N₂ gas": {"HSE06": 9.12, "r²SCAN+rVV10": 9.04, "rev-vdW-DF2": 8.77}, "on the two limits": "They are lower bounds, since a guest's own compounds with the host's elements may form first, which can raise them by several eV.", "B-rich, with Sb from solid Sb (R-3m)": {"HSE06": 6.45, "r²SCAN+rVV10": 6.35, "rev-vdW-DF2": 6.22}, "N-rich, with Sb from solid Sb (R-3m)": {"HSE06": 6.45, "r²SCAN+rVV10": 6.35, "rev-vdW-DF2": 6.22}, "notes_on_the_results": {"caution": ["The defect bends or strains the whole cell, so its energies depend on the cell's size, and a substrate would change them."]}}, "energy_to_part_it_into_its_two_neutral_defects_eV": {"HSE06": 3.62, "r²SCAN+rVV10": 3.55, "rev-vdW-DF2": 3.46}, "charge_with_the_Fermi_level_at_mid_gap": {"HSE06": "0", "screened hybrid": "0", "r²SCAN+rVV10": "0", "rev-vdW-DF2": "0"}, "charges_stable_within_the_gap": {"HSE06": [1, 0, -1], "screened hybrid": [1, 0, -1]}, "charge_transition_levels": [{"transition": "(+1/0)", "from_the_vacuum_eV": {"HSE06": -4.96, "screened hybrid": -5.1, "r²SCAN+rVV10": -4.98, "rev-vdW-DF2": -5.05, "r²SCAN+rVV10 with spin–orbit coupling": -4.98}, "above_the_valence_band_eV": {"HSE06": 1.61, "screened hybrid": 2.75, "r²SCAN+rVV10": 1.07, "rev-vdW-DF2": 0.92, "r²SCAN+rVV10 with spin–orbit coupling": 1.06}, "below_the_conduction_band_eV": {"HSE06": 4.06, "screened hybrid": 4.97, "r²SCAN+rVV10": 4.14, "rev-vdW-DF2": 3.44, "r²SCAN+rVV10 with spin–orbit coupling": 4.14}}, {"transition": "(0/-1)", "from_the_vacuum_eV": {"HSE06": -2.89, "screened hybrid": -2.88, "r²SCAN+rVV10": -2.83, "rev-vdW-DF2": -3.1, "r²SCAN+rVV10 with spin–orbit coupling": -2.83}, "above_the_valence_band_eV": {"HSE06": 3.68, "screened hybrid": 4.96, "r²SCAN+rVV10": 3.21, "rev-vdW-DF2": 2.88, "r²SCAN+rVV10 with spin–orbit coupling": 3.21}, "below_the_conduction_band_eV": {"HSE06": 1.99, "screened hybrid": 2.76, "r²SCAN+rVV10": 1.99, "rev-vdW-DF2": 1.49, "r²SCAN+rVV10 with spin–orbit coupling": 2.0}}], "agreement_of_the_methods": "HSE06, r²SCAN+rVV10 and rev-vdW-DF2 agree on the sign of the formation energy from the elements, and span 0.35 eV, or 4% of the largest. HSE06, screened hybrid, r²SCAN+rVV10 and rev-vdW-DF2 agree on its charge at mid-gap. From the vacuum, the 4 functionals' (+1/0) levels span 0.14 eV, or 2% of HSE06's gap. From the vacuum, the 4 functionals' (0/-1) levels span 0.27 eV, or 5% of HSE06's gap.", "states": [{"charge": 1, "method": "HSE06", "net_spin_μB": 0, "structure": "One Sb lies 1.22 Å along the normal and 0.36 Å sideways from a site of B, with 2 N at 2.00 Å and 2 B at 2.63 Å. A site of N is empty, and around it B–B is 2.56 Å, against 2.50 Å in the perfect sheet. The two sites are 1.44 Å apart. The sheet bends by 0.6 Å across the cell.", "Bader_charges_e": ["Sb +1.33"], "one_electron_levels_in_the_gap_eV": {"HSE06": ["3.12: empty, 51% on B, 26% on N, 24% on Sb", "3.37: empty, 50% on B, 28% on Sb, 22% on N", "5.07: empty, 60% on B, 21% on N, 19% on Sb", "5.41: empty, 66% on B, 20% on N, 13% on Sb", "5.54: empty, 40% on B, 40% on N, 19% on Sb", "5.64: empty, 70% on B, 24% on N, 6% on Sb"], "r²SCAN+rVV10 with spin–orbit coupling": ["2.27 (×2): empty", "2.68 (×2): empty", "4.36 (×2): empty", "4.62 (×2): empty", "4.91 (×2): empty", "4.99 (×2): empty", "5.04 (×2): empty", "5.11 (×2): empty"]}, "charge_correction_eV": 0.89, "nearest_atoms": ["Sb 0.00 -0.24 1.64", "B -1.28 1.61 0.27", "B 1.28 1.61 0.27", "N 1.38 -1.34 0.70", "N -1.38 -1.34 0.70", "N 2.46 0.83 0.23", "N -2.46 0.83 0.24", "N -1.23 3.00 0.22", "N 1.23 3.00 0.22", "B 1.27 -2.77 0.51", "B 2.55 -0.63 0.33", "B -2.55 -0.63 0.33", "B -1.27 -2.77 0.52", "B 0.00 3.75 0.20", "N 0.00 -3.47 0.55"]}, {"charge": 0, "method": "HSE06", "net_spin_μB": 1, "structure": "One Sb lies 1.14 Å along the normal and 0.55 Å sideways from a site of B, with 2 N at 2.09 Å and 2 B at 2.37 Å. A site of N is empty, and around it B–B is 2.76 Å, against 2.50 Å in the perfect sheet. The two sites are 1.44 Å apart. The sheet bends by 0.7 Å across the cell.", "largest_moments_μB": ["Sb 0.23", "B 0.21", "B 0.21", "N 0.06", "N 0.06"], "Bader_charges_e": ["Sb +1.07"], "one_electron_levels_in_the_gap_eV": {"HSE06": ["0.59: up, filled, 41% on N, 34% on Sb, 25% on B", "1.67: up, filled, 52% on B, 31% on N, 17% on Sb", "4.84: up, empty, 62% on B, 23% on N, 14% on Sb", "0.80: down, filled, 38% on Sb, 34% on N, 28% on B", "3.51: down, empty, 51% on B, 26% on N, 22% on Sb", "5.06: down, empty, 62% on B, 23% on N, 15% on Sb"], "r²SCAN+rVV10 with spin–orbit coupling": ["0.10: filled", "0.47: filled", "0.64: filled", "1.52: filled", "2.78: empty", "4.03: empty", "4.31: empty"]}, "nearest_atoms": ["Sb 0.00 -0.12 1.66", "B -1.38 1.49 0.59", "B 1.38 1.49 0.59", "N 1.38 -1.37 0.70", "N -1.38 -1.37 0.70", "N -1.26 2.91 0.48", "N 1.26 2.91 0.49", "B 1.27 -2.78 0.54", "B -1.27 -2.78 0.54", "N -2.56 0.77 0.31", "N 2.56 0.77 0.31", "B 2.57 -0.69 0.37", "B -2.57 -0.69 0.37", "B 0.00 3.63 0.47", "N 0.00 -3.50 0.57"]}, {"charge": -1, "method": "HSE06", "net_spin_μB": 0, "structure": "One Sb lies 1.18 Å along the normal and 0.72 Å sideways from a site of B, with 2 B at 2.23 Å and 2 N at 2.23 Å. A site of N is empty, and around it B–B is 2.85 Å, against 2.50 Å in the perfect sheet. The two sites are 1.44 Å apart. The sheet bends by 0.9 Å across the cell.", "Bader_charges_e": ["Sb +0.92"], "one_electron_levels_in_the_gap_eV": {"HSE06": ["0.11 (×2): filled, 84% on N, 15% on B", "0.47: filled, 75% on N, 13% on B, 12% on Sb", "0.91: filled, 78% on N, 21% on B", "1.87: filled, 47% on Sb, 28% on B, 26% on N", "2.65: filled, 48% on B, 34% on N, 18% on Sb"], "r²SCAN+rVV10 with spin–orbit coupling": ["0.13 (×4): filled", "0.46 (×2): filled", "0.95 (×2): filled", "1.66 (×2): filled", "2.54 (×2): filled", "5.04 (×2): empty"]}, "charge_correction_eV": 0.94, "nearest_atoms": ["Sb 0.00 0.00 1.84", "N -1.38 -1.41 0.80", "N 1.38 -1.41 0.80", "B -1.43 1.41 0.86", "B 1.43 1.40 0.86", "B 1.27 -2.81 0.63", "B -1.27 -2.81 0.63", "N -1.29 2.85 0.67", "N 1.29 2.85 0.67", "B 2.56 -0.74 0.47", "B -2.56 -0.74 0.47", "N 2.59 0.72 0.42", "N -2.59 0.72 0.42", "B 0.00 3.54 0.64", "N 0.00 -3.55 0.65"]}], "lowest_neutral_shapes_of_the_search": [{"method": "r²SCAN+rVV10, roughly, in the small cell", "above_the_lowest_eV": 0.0, "net_spin_μB": 1, "structure": "One Sb lies 1.15 Å along the normal and 0.55 Å sideways from a site of B, with 2 N at 2.10 Å and 2 B at 2.37 Å. A site of N is empty, and around it B–B is 2.74 Å, against 2.50 Å in the perfect sheet. The two sites are 1.45 Å apart. The sheet bends by 0.4 Å across the cell."}, {"method": "r²SCAN+rVV10, roughly, in the small cell", "above_the_lowest_eV": 0.51, "net_spin_μB": 1, "structure": "One Sb lies 1.49 Å along the normal and 0.19 Å sideways from a site of B, with 2 N at 2.03 Å. A site of N is empty, and around it B–B is 2.17 Å, against 2.50 Å in the perfect sheet. The two sites are 1.44 Å apart. The sheet bends by 0.4 Å across the cell."}], "run_times": ["r²SCAN+rVV10 single point in our DFT code (50 atoms): 9 s on 4 vCPUs (AMD EPYC).", "r²SCAN+rVV10 rough relaxations of the search, up to eight in turn, in our DFT code, 14 runs (49 atoms): 31 to 8,910 s each on 4 vCPUs (AMD EPYC, Intel Xeon).", "relaxations with a learned potential, and not DFT (49 atoms): 8 s on one shared H100.", "relaxations with the learned potential PET-MAD, and not DFT (49 atoms): 126 s on 16 vCPUs (AMD EPYC).", "r²SCAN+rVV10 single point in our DFT code, 5 runs (161 to 162 atoms): 28 to 67 s each on 16 vCPUs (AMD EPYC, Intel Xeon).", "r²SCAN+rVV10 relaxation in our DFT code, 6 runs (161 atoms): 196 to 2,411 s each on 16 vCPUs (AMD EPYC, Intel Xeon).", "HSE06 single point in our DFT code (162 atoms): 16 s on one H200.", "HSE06 relaxation in our DFT code, 7 runs (161 atoms): 12 to 32 s each on one H200.", "HSE06 search for a lower electronic state in our DFT code, 3 runs (161 atoms): 25 to 30 s each on one H200.", "r²SCAN+rVV10 search for a lower electronic state in our DFT code, 3 runs (161 atoms): 184 to 325 s each on 16 vCPUs (Intel Xeon).", "screened hybrid single point in our DFT code (162 atoms): 33 s on one H200.", "screened hybrid single point with a search for a lower electronic state in our DFT code, 3 runs (161 atoms): 36 to 78 s each on one H200.", "rev-vdW-DF2 single point in our DFT code (162 atoms): 27 s on 16 vCPUs (AMD EPYC).", "rev-vdW-DF2 relaxation with a search for a lower electronic state in our DFT code, 3 runs (161 atoms): 115 to 255 s each on 16 vCPUs (AMD EPYC, Intel Xeon).", "r²SCAN+rVV10 spin–orbit single point in our DFT code (162 atoms): 14 s on one H200.", "r²SCAN+rVV10 spin–orbit single point with a search for a lower electronic state in our DFT code, 3 runs (161 atoms): 10 to 19 s each on one H200."]}